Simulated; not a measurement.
{"material": "amorphous SiO₂/largely crystalline HfO₂ with an oxide layer of 50% Al and 50% Mg, at 3.6×10¹⁴ cations/cm²", "family": "thinner and thicker dipole layers between amorphous silica and largely crystalline hafnia", "design": {"dopant": "Mg", "codopant": "Al", "share": 50, "cations": 4}, "added_cations_1e14_per_cm2": {"Al": 1.81, "Mg": 1.81}, "method": "Learned potentials made this structure. NEP89 quenched the two films, and PET-MAD relaxed them, and then, with every mass set to 25 u, melted the middle of the stack at 5000 K, held it at 3200 K for 4.5 ps, cooled it to 1400 K in 9 ps and then to 100 K, and relaxed it. r²SCAN at 500 eV (PAW, Γ point, dipole correction) then relaxed it for up to 12 steps, towards 0.12 eV/Å. Atoms tagged 0 stayed where the potentials put them, and those tagged 2 moved as one body. The undoped stacks' and crystalline oxides' values were calculated beforehand in the DFT code, with the same PAW files. A threshold shift is the vacuum step of a blank, which is the same stack with a layer of HfO₂, less this stack's. The blank's layer has as many cations as this one. What HSE06 adds to the blank is taken from a blank with eight. No cell was tested for whether bonds still join the silica to the hafnia.", "check_against_measurements": "At this dose the method failed its check. With La, Al and Y, mean shifts from the blank were 0.165 V off, where predicting no shift gives 0.166, though the three came out in the measured order. From the stack with no layer, which wasn't the check's zero, they were 0.05 V off. The measured values were interpolated or scaled from other doses, and the other elements and quantities are unchecked at this one. Measured with Al alone, in other stacks: +40 mV for each 10¹⁴/cm² (Suarez-Segovia et al., IEEE Electron Device Letters), and +0.12 V for 0.56 nm of its oxide (Zheng et al., IEEE Transactions on Electron Devices, 2022). Measured with Mg alone, in other stacks: −0.2 V (Ritzenthaler et al., ICICDT 2015) and −0.5 V (Sato et al., VLSI Symposium 2008), both at unknown doses.", "limits": "There is no silicon channel, gate metal or fixed charge, and the layer was put at the interface by hand. The potentials have no explicit long-range electrostatics. PET-MAD's energies favour large dipoles more than r²SCAN's do, so it probably exaggerates differences between layers. The slab's free faces can set its gap. The melt's height is fixed by an assumed volume for each oxide, which the added thickness mostly repeats.", "note": "This is one small glass. Its step scatters from glass to glass by 0.6 to 1.2 V, depending on the layer, so only the mean of many is a prediction. A state's shares are as the DFT code divides it among the atoms, and another division would give other shares.", "zero_of_the_shifts": "The blank only adds HfO₂ to HfO₂, which should shift nothing, yet its vacuum step lies 0.21 ± 0.05 V from that of the stack with no layer, for an unknown cause. So the zero of these shifts is unsure by about that much, and those from the blank were mostly more negative than the measured ones. This layer's mean shift is negative from the blank and positive from the stack with no layer, so the calculation doesn't show which way it moves a threshold.", "threshold_shift_of_all_cells_V": {"mean": -0.054, "standard_error": 0.075, "cells": 126, "mean_from_the_stack_with_no_layer": 0.156}, "r2SCAN": {"vacuum_step_hafnia_less_silica_eV": 0.909, "slab_gap_eV": 3.245, "highest_filled_state_shares": {"O": 0.95, "Si": 0.0, "Hf": 0.05, "Mg": 0.0, "Al": 0.0}, "lowest_empty_state_shares": {"O": 0.67, "Si": 0.24, "Hf": 0.01, "Mg": 0.08, "Al": 0.0}, "threshold_shift_V": -1.594, "largest_force_left_eV_per_angstrom": 0.092, "dopants": {"Al": {"effective_coordination_number": 3.67, "oxygen_bond_angstrom": 1.744, "share_of_its_oxygens_on_Si": 0.75, "share_of_its_oxygens_on_Hf": 0.25}, "Mg": {"effective_coordination_number": 3.85, "oxygen_bond_angstrom": 1.994, "share_of_its_oxygens_on_Si": 0.83, "share_of_its_oxygens_on_Hf": 0.33}}, "Si_O_Si_bridges": 40, "oxygens_on_one_Si": 16, "O_O_bonds": 0}, "structure_from_the_learned_potentials": {"cell_angstrom": [10.5, 10.5, 27.0], "elements": "O O O Si O Si Si Si O O O O O O Si O Si Si O O O O O O Si O Si O O Si Si Si O Si O O O Si Si O O O O O O O O Si O O O Si O Si O O O O O O Si O Si O Si O Si O Si O Si O O O O O O O Hf O O O O O O Hf Hf Hf O Hf O Hf O O Hf O O O O O O O O O O Hf O O Hf O O O O Hf O Hf Hf O O O O Hf O Hf O O Hf O O O Hf Hf O O Hf Hf Hf Hf O Hf Hf O O Hf O O Mg O Mg Al Al O O", "tags": "101000111111111001111000110001010101111100111011101011100000001001110000112112112122122211111222121211211222112211112222212112211111212222212221111111111", "positions_angstrom": [[5.124, 6.972, 11.24], [4.009, 0.845, 5.602], [2.164, 9.991, 12.346], [4.506, 9.771, 5.717], [3.148, 3.468, 6.069], [2.521, 4.906, 6.665], [3.578, 4.832, 9.555], [9.209, 3.032, 9.196], [4.764, 9.937, 11.868], [9.333, 7.246, 12.06], [10.441, 2.845, 10.244], [2.418, 8.417, 14.604], [5.256, 4.954, 9.784], [7.04, 8.474, 11.696], [4.805, 1.518, 15.04], [4.399, 2.02, 7.962], [7.486, 9.611, 5.908], [4.033, 2.008, 9.595], [5.808, 1.044, 13.876], [3.202, 0.724, 10.137], [7.267, 0.495, 11.453], [7.993, 0.663, 5.767], [10.472, 0.589, 6.151], [8.596, 8.468, 5.494], [6.206, 9.83, 11.234], [7.514, 6.417, 10.173], [9.773, 7.464, 6.05], [3.448, 8.718, 5.005], [9.188, 4.302, 8.179], [3.274, 9.988, 11.188], [3.411, 1.947, 6.664], [8.308, 7.638, 10.918], [0.634, 7.739, 5.16], [1.542, 9.539, 13.817], [2.069, 1.305, 7.322], [3.152, 8.632, 10.306], [2.299, 7.223, 12.404], [9.478, 7.662, 13.643], [3.193, 7.195, 13.827], [7.837, 3.029, 9.992], [2.666, 6.396, 5.957], [0.243, 10.16, 8.547], [8.949, 8.649, 9.829], [2.703, 5.915, 10.308], [3.246, 5.697, 14.426], [9.349, 5.873, 5.977], [6.046, 9.935, 9.58], [2.239, 7.374, 10.801], [0.841, 7.764, 10.008], [8.902, 1.745, 8.045], [5.435, 2.141, 10.339], [9.834, 4.478, 6.69], [3.155, 3.337, 9.929], [10.43, 2.864, 11.966], [1.4, 0.41, 14.618], [1.863, 9.152, 6.846], [10.144, 7.732, 7.626], [6.03, 9.548, 5.135], [9.42, 3.087, 5.885], [0.948, 4.583, 6.839], [9.185, 1.55, 6.445], [3.348, 5.159, 8.023], [5.885, 6.478, 9.951], [7.209, 9.273, 7.471], [2.166, 7.961, 5.731], [9.483, 1.655, 12.462], [10.372, 8.594, 8.997], [7.169, 3.266, 12.953], [1.078, 0.036, 7.207], [4.611, 9.432, 7.314], [5.838, 8.989, 8.269], [5.655, 7.423, 8.657], [9.714, 4.28, 12.355], [3.554, 2.492, 14.564], [1.59, 4.452, 21.942], [3.322, 3.708, 17.271], [6.553, 9.483, 16.647], [4.029, 0.943, 21.992], [7.665, 1.407, 13.252], [8.11, 8.381, 14.183], [1.625, 2.705, 19.986], [8.435, 0.779, 15.051], [1.589, 0.952, 21.939], [6.842, 7.946, 21.943], [9.172, 3.793, 15.466], [5.467, 4.446, 20.469], [0.218, 4.449, 20.467], [8.135, 6.195, 21.567], [1.151, 6.156, 16.468], [6.466, 2.591, 17.826], [5.598, 2.646, 15.983], [2.295, 6.713, 17.892], [1.313, 2.718, 12.788], [4.032, 4.445, 21.993], [5.466, 0.944, 20.47], [9.28, 0.948, 21.995], [10.01, 9.976, 16.647], [1.627, 9.697, 19.985], [8.342, 6.36, 17.272], [9.282, 4.447, 21.992], [0.286, 1.157, 18.263], [5.489, 7.969, 18.367], [9.598, 2.7, 20.177], [0.076, 8.838, 13.672], [7.068, 5.899, 12.942], [8.133, 9.695, 21.568], [9.603, 9.7, 20.179], [4.35, 2.695, 20.179], [8.235, 9.436, 15.844], [0.308, 4.231, 18.224], [6.877, 6.197, 19.983], [9.601, 6.197, 20.173], [2.784, 0.709, 17.921], [4.303, 4.65, 15.789], [2.913, 8.621, 17.509], [8.436, 4.716, 13.758], [8.132, 2.697, 21.57], [4.352, 9.694, 20.177], [6.878, 9.691, 19.986], [6.841, 4.449, 21.939], [1.591, 7.946, 21.936], [4.693, 9.785, 17.528], [1.628, 6.194, 19.98], [9.907, 5.27, 16.72], [0.59, 7.958, 18.405], [4.352, 6.195, 20.176], [0.216, 0.95, 20.469], [5.508, 0.955, 18.375], [4.077, 6.149, 17.137], [5.877, 4.432, 18.364], [9.772, 1.625, 16.435], [1.941, 2.562, 17.9], [9.283, 7.945, 21.989], [8.317, 2.206, 17.535], [0.219, 7.946, 20.464], [5.47, 7.944, 20.47], [2.883, 6.194, 21.565], [2.882, 2.696, 21.568], [4.032, 7.944, 21.993], [6.338, 6.265, 17.635], [2.883, 9.693, 21.567], [6.875, 2.695, 19.987], [6.839, 0.946, 21.939], [1.254, 9.786, 17.874], [1.055, 2.534, 15.973], [6.151, 5.394, 15.811], [7.06, 1.316, 9.593], [9.617, 6.308, 14.514], [6.435, 3.687, 11.149], [1.843, 2.102, 14.351], [5.969, 7.18, 12.77], [4.72, 7.718, 13.763], [4.323, 0.206, 15.815]]}, "structure_after_r2SCAN": {"cell_angstrom": [10.5, 10.5, 27.0], "elements": "O O O Si O Si Si Si O O O O O O Si O Si Si O O O O O O Si O Si O O Si Si Si O Si O O O Si Si O O O O O O O O Si O O O Si O Si O O O O O O Si O Si O Si O Si O Si O Si O O O O O O O Hf O O O O O O Hf Hf Hf O Hf O Hf O O Hf O O O O O O O O O O Hf O O Hf O O O O Hf O Hf Hf O O O O Hf O Hf O O Hf O O O Hf Hf O O Hf Hf Hf Hf O Hf Hf O O Hf O O Mg O Mg Al Al O O", "tags": "101000111111111001111000110001010101111100111011101011100000001001110000112112112122122211111222121211211222112211112222212112211111212222212221111111111", "positions_angstrom": [[5.036, 6.996, 11.254], [4.009, 0.845, 5.602], [2.079, 10.223, 12.262], [4.506, 9.771, 5.717], [3.148, 3.468, 6.069], [2.521, 4.906, 6.665], [3.532, 4.894, 9.575], [9.159, 3.041, 9.186], [4.68, 10.074, 11.813], [9.273, 7.551, 12.054], [10.375, 2.883, 10.23], [2.285, 8.722, 14.523], [5.208, 4.997, 9.804], [6.908, 8.586, 11.622], [4.596, 2.109, 14.89], [4.399, 2.02, 7.962], [7.486, 9.611, 5.908], [3.985, 2.069, 9.581], [5.51, 1.7, 13.632], [3.129, 0.786, 10.036], [7.194, 0.611, 11.476], [7.993, 0.663, 5.767], [10.472, 0.589, 6.151], [8.596, 8.468, 5.494], [6.131, 9.968, 11.211], [7.468, 6.463, 10.233], [9.773, 7.464, 6.05], [3.448, 8.718, 5.005], [9.188, 4.302, 8.179], [3.194, 10.1, 11.134], [3.411, 1.947, 6.664], [8.206, 7.759, 10.915], [0.634, 7.739, 5.16], [1.455, 9.883, 13.758], [2.069, 1.305, 7.322], [3.076, 8.726, 10.271], [2.144, 7.411, 12.352], [9.357, 8.104, 13.603], [3.019, 7.482, 13.768], [7.763, 3.074, 9.933], [2.666, 6.396, 5.957], [0.243, 10.16, 8.547], [8.841, 8.693, 9.744], [2.654, 6.005, 10.281], [3.012, 5.996, 14.358], [9.349, 5.873, 5.977], [6.01, 9.996, 9.544], [2.161, 7.467, 10.762], [0.761, 7.801, 9.982], [8.902, 1.745, 8.045], [5.375, 2.185, 10.334], [9.834, 4.478, 6.69], [3.103, 3.394, 9.912], [10.335, 3.068, 11.931], [1.392, 0.736, 14.578], [1.863, 9.152, 6.846], [10.144, 7.732, 7.626], [6.03, 9.548, 5.135], [9.42, 3.087, 5.885], [0.948, 4.583, 6.839], [9.185, 1.55, 6.445], [3.348, 5.159, 8.023], [5.846, 6.515, 9.992], [7.209, 9.273, 7.471], [2.166, 7.961, 5.731], [9.328, 1.953, 12.524], [10.296, 8.623, 8.988], [7.192, 3.581, 12.902], [1.078, 0.036, 7.207], [4.611, 9.432, 7.314], [5.838, 8.989, 8.269], [5.655, 7.423, 8.657], [9.723, 4.553, 12.211], [3.293, 3.05, 14.554], [1.23, 5.11, 21.802], [2.944, 4.376, 17.256], [6.254, 9.821, 16.504], [3.669, 1.601, 21.852], [7.493, 1.649, 13.281], [8.019, 8.868, 14.13], [1.266, 3.363, 19.846], [8.09, 1.148, 15.081], [1.229, 1.61, 21.799], [6.482, 8.604, 21.803], [8.941, 4.401, 15.486], [5.107, 5.104, 20.329], [-0.141, 5.106, 20.327], [7.775, 6.853, 21.427], [0.935, 6.73, 16.362], [6.177, 3.22, 17.743], [5.361, 3.244, 15.857], [2.035, 7.339, 17.801], [1.23, 2.914, 12.697], [3.672, 5.103, 21.853], [5.107, 1.602, 20.33], [8.92, 1.606, 21.855], [9.724, 10.474, 16.58], [1.268, 10.354, 19.845], [8.077, 7.485, 16.897], [8.923, 5.105, 21.852], [-0.06, 1.75, 18.159], [5.064, 8.61, 18.279], [9.238, 3.357, 20.037], [-0.017, 9.241, 13.56], [7.07, 6.268, 13.018], [7.773, 10.352, 21.428], [9.243, 10.358, 20.039], [3.99, 3.352, 20.039], [8.031, 9.445, 16.049], [-0.09, 4.929, 18.082], [6.517, 6.855, 19.843], [9.241, 6.855, 20.033], [2.472, 1.362, 17.753], [4.076, 5.122, 15.782], [2.618, 9.249, 17.358], [8.448, 5.04, 13.631], [7.772, 3.354, 21.43], [3.992, 10.352, 20.037], [6.518, 10.349, 19.846], [6.482, 5.107, 21.799], [1.231, 8.603, 21.796], [4.41, 10.397, 17.388], [1.268, 6.851, 19.84], [9.628, 6.022, 16.586], [0.3, 8.558, 18.256], [3.992, 6.852, 20.036], [-0.144, 1.608, 20.329], [5.204, 1.578, 18.219], [3.826, 6.786, 16.991], [5.571, 5.099, 18.186], [9.373, 2.091, 16.349], [1.569, 3.155, 17.763], [8.923, 8.603, 21.849], [7.996, 2.78, 17.482], [-0.141, 8.604, 20.324], [5.11, 8.602, 20.33], [2.523, 6.852, 21.425], [2.522, 3.354, 21.428], [3.672, 8.602, 21.853], [5.923, 6.977, 17.46], [2.523, 10.351, 21.427], [6.515, 3.353, 19.846], [6.479, 1.603, 21.799], [0.968, 10.401, 17.743], [0.711, 2.926, 15.827], [5.872, 6.02, 15.716], [6.996, 1.368, 9.58], [9.528, 6.746, 14.464], [6.366, 3.709, 11.127], [1.645, 2.459, 14.335], [5.824, 7.36, 12.78], [4.547, 7.988, 13.668], [4.174, 0.772, 15.649]]}, "run_times": ["melt and quench of 2 cells with the learned potential PET-MAD, 64 runs (153 atoms): 1,910 to 5,342 s each on 4 vCPUs (AMD EPYC, Intel Xeon).", "r²SCAN relaxation, 128 runs (153 atoms): 105 to 599 s each on 16 vCPUs (AMD EPYC, Intel Xeon).", "HSE06 single point, 3 runs (153 atoms): 315 to 392 s each on 16 vCPUs (AMD EPYC)."]}